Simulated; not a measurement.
{"formula": "Ba2Ca2Cu3HgO8", "space_group": "P4/mmm", "property": "electric field gradients and quadrupole couplings", "method": {"name": "r²SCAN+U (U = 3 eV on Cu)", "program": "dft", "known_error": "These runs use the DFT code's usual PAW data, as the ground state did."}, "notes": ["The gradients are for atoms at rest. Vzz is the tensor's principal value of largest size. A coupling is the size of eQVzz/h, for the isotope's tabulated quadrupole moment Q (Stone, IAEA, INDC(NDS)-0833, 2021). A site's number counts its element's sites in the structure's order.", "Spin–orbit coupling is left out, which can move the gradients at and beside Hg. In our tests it moved some heavy elements' by next to nothing, and Bi's in Bi₂Se₃ by over half.", "We haven't compared a gradient at Hg with measurement, so the known error doesn't cover it.", "The gradients are those of the magnetic state, whose order, uneven filling of the orbitals or slight distortion can give a site a gradient or an asymmetry that the structure's symmetry forbids. Where it makes a site's atoms differ, the largest is given. An NQR line leaves out the hyperfine field of that order, which would split it.", "The remaining notes are on the crystal's structure and ground state.", "In our tests on ten oxides and oxychlorides of divalent Cu, the gap in r²SCAN with a U missed measured ones by 0.4 eV on average, and was from 1.0 too narrow to 0.4 too wide.", "r²SCAN+U can choose the wrong magnetic order, or give one to a crystal that really has none."], "caution": "The crystal's structure or ground state is in some doubt; see the notes after the results.", "structure": {"cell": {"a": 3.866, "c": 15.958}, "sites": [["Ba", "2g", 0, 0, 0.3156], ["Ca", "2g", 0, 0, 0.0989], ["Cu", "1c", 0.5, 0.5, 0], ["Cu", "2h", 0.5, 0.5, 0.1931], ["Hg", "1d", 0.5, 0.5, 0.5], ["O", "2f", 0, 0.5, 0], ["O", "2h", 0.5, 0.5, 0.3763], ["O", "4i", 0, 0.5, 0.1961]], "relaxed_in": "r²SCAN+U (U = 3 eV on Cu)", "starting_structure": "a calculated one from the Materials Project"}, "values": {"sites": {"Ba": {"Vzz_1e21_V_per_m2": 4.59, "asymmetry": 0.0, "isotope": "137Ba", "quadrupole_coupling_size_MHz": 26.2, "highest_NQR_line_MHz": 13.1}, "Ca": {"Vzz_1e21_V_per_m2": -1.07, "asymmetry": 0.0, "isotope": "43Ca", "quadrupole_coupling_size_MHz": 1.06, "highest_NQR_line_MHz": 0.227}, "Cu1": {"Vzz_1e21_V_per_m2": -3.25, "asymmetry": 0.0, "isotope": "63Cu", "quadrupole_coupling_size_MHz": 17.3, "highest_NQR_line_MHz": 8.65}, "Cu2": {"Vzz_1e21_V_per_m2": -3.85, "asymmetry": 0.0, "isotope": "63Cu", "quadrupole_coupling_size_MHz": 20.5, "highest_NQR_line_MHz": 10.2}, "Hg": {"Vzz_1e21_V_per_m2": -79.1, "asymmetry": 0.0, "Vzz_axis": "along c (towards a neighbouring O)", "isotope": "201Hg", "quadrupole_coupling_size_MHz": 740, "highest_NQR_line_MHz": 370}, "O1": {"Vzz_1e21_V_per_m2": 11.3, "asymmetry": 0.37, "isotope": "17O", "quadrupole_coupling_size_MHz": 6.97, "highest_NQR_line_MHz": 2.04}, "O2": {"Vzz_1e21_V_per_m2": 14.2, "asymmetry": 0.0, "isotope": "17O", "quadrupole_coupling_size_MHz": 8.79, "highest_NQR_line_MHz": 2.64}, "O3": {"Vzz_1e21_V_per_m2": 11.0, "asymmetry": 0.43, "isotope": "17O", "quadrupole_coupling_size_MHz": 6.78, "highest_NQR_line_MHz": 1.97}}}, "ground_state": {"method": "r²SCAN+U", "program": "dft", "energy_above_hull_meV_per_atom": 5, "magnetic_order": "antiferromagnetic"}, "notes_on_the_results": {"notes": ["The remaining notes are on the crystal's structure and ground state.", "The electrons with a U may settle in several states, and this is the lowest that a search found in this cell."]}, "run_times": {"this_property": ["r²SCAN+U single point with electric field gradients (32 atoms, 100 k-points, spin-polarised): 2.1 min on 4 vCPUs (Intel Xeon)."]}}